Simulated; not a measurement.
{"formula": "CsTlMnBr4", "space_group": "P2_1/m", "property": "relaxed structure and formation energy", "method": {"name": "r²SCAN+U+rVV10 (U = 1.7 eV on Mn)", "program": "our DFT code", "known_error": "On oxides and halides with a U in our tests, it missed measured formation enthalpies by 0.03 eV per atom and volumes by 2% on average. Its competing phases and elements may have used any of our builds. Put on one zero, their energies agreed within 0.13 meV per atom in nine of ten, but about one magnetic run in fifty ended in another state."}, "notes": ["A learned potential took the relaxation's first steps, and DFT finished it. No distortion of lower symmetry was looked for, except any that an order of spins or orbitals brings, so the crystal may be unstable against one.", "The values with spin–orbit coupling rest on a further run, with no atom moved and the spins started along c. All the others leave it out. In our tests on six compounds, our DFT code and VASP differed by 0.01 eV per atom on average in the coupling's effect on the formation energy.", "The hull is built from a list of measured and predicted phases of these elements, in the same method. Most of those were relaxed by a learned potential and then loosely by DFT, which in a few left the potential's cell as it was.", "The energies of the metals with a U, and of O₂, F₂ and Cl₂, each have a shift that is fitted to measured formation enthalpies.", "A label such as Br1 counts that element's sites, in the structure's order.", "The formation energy is relative to bcc Cs, hcp Tl, Mn's fitted energy and solid Br₂.", "Our list of phases has no other structure of this formula, so none was compared.", "In our tests on five chlorides and bromides, the gap in r²SCAN with a U was up to 1.5 eV too narrow.", "With spin–orbit coupling a gap in r²SCAN+U+rVV10 is usually too narrow, so it needn't be nearer the real one than the gap without.", "r²SCAN+U+rVV10 can choose the wrong magnetic order, or give one to a crystal that really has none."], "values": {"formation_energy_eV_per_atom": -1.401, "energy_above_hull_meV_per_atom": 45, "band_gap_eV": 3.72, "gap_is_direct": false, "least_direct_gap_eV": 3.93, "density_g_per_cm3": 4.85, "volume_Å3_per_atom": 34.85, "magnetic_order": "antiferromagnetic", "kind_of_order_is_decided_in_this_method": true, "net_moment_μB_per_formula_unit": 0.0, "formation_energy_with_spin_orbit_eV_per_atom": -1.373, "band_gap_with_spin_orbit_eV": 3.34, "dimensions_of_bonding": 3, "is_polar": false, "nearest_neighbours_Å": {"Mn–Br": 2.48, "Tl–Br": 3.27, "Cs–Br": 3.51}, "neighbours": {"Cs": "10 Br at 3.51 to 4.22 Å and 1 Mn at 4.08 Å [1 more Br at 4.40 Å]", "Tl": "7 Br at 3.27 to 3.58 Å [2 more Br at 4.00 Å]", "Mn": "4 Br (1 at 2.48, 2 at 2.49 and 1 at 2.50 Å) [MnBr₄ tetrahedron, angles 107 to 118°]", "Br1": "1 Mn at 2.50 Å, 2 Tl at 3.27 and 3.58 Å and 1 Cs at 3.51 Å", "Br2": "1 Mn at 2.48 Å, 1 Tl at 3.49 Å and 3 Cs (1 at 3.69 and 2 at 3.83 Å)", "Br3": "1 Mn at 2.49 Å, 2 Tl at 3.34 and 3.54 Å and 3 Cs (1 at 3.73, 1 at 3.88 and 1 at 4.22 Å)"}, "shortest_distances_of_other_pairs_Å": {"Tl–Mn": 3.63}, "lowest_mixture_of_other_formulas": [{"formula": "CsMnBr3", "space_group": "P6_3/mmc", "share_of_atoms": 0.714, "formation_energy_eV_per_atom": -1.643, "structure_is_from": "the Materials Project"}, {"formula": "TlBr", "space_group": "Pm-3m", "share_of_atoms": 0.286, "formation_energy_eV_per_atom": -0.954, "structure_is_from": "the Materials Project"}], "energy_above_that_mixture_meV_per_atom": 45}, "structure": {"cell": {"a": 6.689, "b": 7.555, "c": 10.518, "beta": 113.39}, "sites": [["Cs", "2e", 0.1831, 0.25, 0.4119], ["Tl", "2e", 0.3188, 0.25, 0.9743], ["Mn", "2e", 0.6823, 0.25, 0.7939], ["Br", "2e", 0.8903, 0.25, 0.0513], ["Br", "2e", 0.8933, 0.25, 0.6466], ["Br", "4f", 0.4397, 0.5148, 0.7358]], "relaxed_in": "r²SCAN+U+rVV10 (U = 1.7 eV on Mn)", "before_relaxation": {"source": "a calculated one from the Alexandria database", "space_group": "P2_1/m", "cell": {"a": 7.602, "b": 7.747, "c": 10.002, "beta": 108.84}, "sites": [["Cs", "2e", 0.2179, 0.25, 0.4279], ["Tl", "2e", 0.2801, 0.25, 0.9548], ["Mn", "2e", 0.714, 0.25, 0.8094], ["Br", "2e", 0.9091, 0.25, 0.0625], ["Br", "2e", 0.9097, 0.25, 0.65], ["Br", "4f", 0.4977, 0.5024, 0.7551]]}}, "notes_on_the_results": {"notes": ["Through its 7 Br, Tl shares a face with 1 Mn, edges with 2 Tl and 1 Mn, and corners with 2 Tl and 2 Mn. Through its 4 Br, Mn shares a face with 1 Tl, an edge with 1 Tl, and corners with 2 Tl. That count leaves out Cs.", "Occupations of the d shells' natural orbitals, out of 1 for each spin, with U = 1.7 eV on Mn: Mn, majority 1.00 × 2, 0.99 × 3 and minority 0.08 × 2, 0.07, 0.04 × 2.", "The band gap is indirect, from Γ to a point near k = (0.5, 0.3, 0). The least direct gap lies at the zone-boundary point k = (0.5, 0, −0.5). Here k is in the reciprocal axes of the conventional cell."]}, "run_times": {"relaxation_and_ground_state": ["The learned potential PET-OMat, first guess at the structure, which DFT may not use (14 atoms): 8 s on 4 vCPUs (AMD EPYC).", "Our DFT code, r²SCAN+U+rVV10 single point, 16 runs (spin-polarised): from 5 s (14 atoms, 3×3×3 k-mesh) to 26 s (28 atoms, 18 k-points, light settings) on 16 vCPUs, summing to 3.0 min.", "Our DFT code, r²SCAN+U+rVV10 single point, 6 runs (14 atoms, spin-polarised, light settings): from 16 s (18 k-points) to 23 s (12 k-points) on 4 vCPUs (Intel Xeon), summing to 2.0 min.", "Our DFT code, r²SCAN+U+rVV10 relaxation, 4 runs (14 atoms, spin-polarised): from 13 s to 31 s (both of those: 80 k-points, 2 steps) on 16 vCPUs, summing to 86 s.", "Our DFT code, r²SCAN+U+rVV10 single point with band energies, 3 runs (14 atoms, spin-polarised): from 11 s (12 k-points, bands at 13 k-points) to 60 s (80 k-points, bands at 76 k-points) on 16 vCPUs, summing to 1.7 min.", "Our DFT code, r²SCAN+U+rVV10+SOC single point with band energies, 2 runs (14 atoms, 12 k-points): 19 s (bands at 13 k-points) and 25 s (with a search for the band edges over many further k-points) on 16 vCPUs (AMD EPYC).", "Together these used 2.0 vCPU-hours."]}}